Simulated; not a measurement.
{"conductor": "RuAl (CsCl type)", "boundary": "Σ3 (112)[1-10] symmetric tilt boundary", "disorientation_deg": 60.0, "guest": "Ta in place of Al", "series": ["The resistance that guests add to the Σ3 (112)[1-10] symmetric tilt boundary of RuAl (CsCl type)", "The resistance that Ta adds to conductors' grain boundaries"], "method": "Landauer transmission at zero bias between two semi-infinite perfect crystals, from plane-wave PAW DFT in our DFT code, in r²SCAN, PBEsol and LAK (the meta-GGA of Lebeda, Aschebrock and Kümmel), all on one structure. The junction's potential comes from a slab of 78 atoms, with about 15 Å or more of each crystal, k-points that span 38 Å or more, a Gaussian smearing of 0.1 eV and no search for lower electronic states. Each crystal's potential comes from a bulk run of its own. The plane waves fade out smoothly around 450 eV in r²SCAN, 360 eV in PBEsol and 570 eV in LAK. The conductance per area, G, is averaged over the electrons' energies at 300 K, with the atoms at rest, and is summed over 856 inequivalent k-points in r²SCAN, which the program refined. With G₁ and G₂ the perfect crystals' ballistic conductances, the specific resistance is 1/G − (1/G₁ + 1/G₂)/2, a formula that takes the arriving electrons' directions to be randomised. 1 fΩ m² is 10⁻¹⁵ Ω m². Those sizes and methods are of the cell with 4.59 guests per nm². The clean boundary has the same cutoffs, in its own repeat.", "structure_found_by": "The clean boundary is flat, ordered and at 0 K. 1,492 trials on interatomic potentials, ranked by the learned potential PET-MAD, proposed its forms, at the crystal's own composition. r²SCAN relaxed the best in a periodic bicrystal, whose boundaries are about 14 Å apart, and this is the lowest that ended soundly, or the simplest that ties with it. It was then set between two perfect crystals at r²SCAN's lattice, which were held at the offset of that bicrystal's grains, and r²SCAN relaxed the 18 Å between them again, in a slab with about 7 Å or more of each. At 1.15 guests per nm², a learned potential proposed the guest's sites, r²SCAN relaxed 3 of them, and the lowest sound one was taken. Each denser cell starts from that site in a smaller repeat, with no new search, so it needn't be the lowest form at its coverage, and whether it would form wasn't calculated. Every cell was relaxed as a bicrystal with guests at one of its two boundaries, whose grains could part and slide, and then between perfect crystals as the clean one was. The guests are an ordered array, and not a random one. The dilute guest had no moment over 0.1 μB, so no cell has spin.", "tests": "On 15 ordered grain boundaries in 11 conductors, 25 Å of each crystal in the slab changed the resistance by at most 0.5%. Relaxing a region about 10 Å thicker around each of those boundaries changed its resistance by at most 2%. As a second code, SIESTA with TBtrans repeated 200 of our smaller ordered boundaries in PBEsol, on the same structures and by the same formula. Of those, 95 had a guest, and 183 were drawn at random. It gave no result on 2 more. Our DFT code's whole resistance differed from SIESTA's by a median 1.3%, and by at most 20%. In seven null tests, in which the guest was the host's own atom in a shaken supercell, the resistance came within 1.5% of the clean boundary's, and our margin for a real change is twice that. Without the refined run, what the guests add in the main method moved by a median 0.2% of the clean boundary's resistance, and by at most 3%, in 51 cells of 19 cases. A null test at copper's coherent twin was then 3.6% off, so without that run the margin is 7% at a boundary that reflects under a tenth.", "lab_check": "We found no usable measurement of what a known amount of an impurity adds to a boundary's resistance. On elemental metals' clean boundaries this method missed its lab check, as in earlier studies, since real polycrystals resisted up to several times as much.", "the_dilute_site": {"about": "In r²SCAN, PBEsol and RPBE, on r²SCAN's structures, scaled to each method's lattice, at a fixed length and at 0 K. A negative energy favours the boundary over the guest's lowest such site in the bulk. In 20 tests, twice the area moved such an energy by about 0.04 eV on average (3 to 6% of the mean size), and by 0.2 eV at most. The lab check above isn't of these energies.", "sort": "in place of Al", "distance_from_the_boundary's_plane_A": 0.0, "segregation_energy_eV": {"r²SCAN": -0.13, "PBEsol": -0.2, "RPBE": -0.15}}, "by_coverage": [{"guests_per_nm2": 1.15, "guests'_spacing_along_their_rows_and_between_those_A": [9.9, 8.8], "doubts": ["Some of these results are doubtful; see the notes after them."], "results": {"r²SCAN": {"specific_resistance_fOhm_m2": 0.689, "conductance_per_fOhm_m2": 0.7023, "perfect_crystal's_ballistic_conductance_per_fOhm_m2": 1.36, "percent_of_channels_reflected": 48.4, "program's_estimate_of_the_k_sum's_error_in_the_conductance_percent": 0.9}, "PBEsol": {"specific_resistance_fOhm_m2": 0.662, "conductance_per_fOhm_m2": 0.7172, "perfect_crystal's_ballistic_conductance_per_fOhm_m2": 1.37, "percent_of_channels_reflected": 47.5, "program's_estimate_of_the_k_sum's_error_in_the_conductance_percent": 0.7}, "LAK": {"specific_resistance_fOhm_m2": 0.724, "conductance_per_fOhm_m2": 0.6863, "perfect_crystal's_ballistic_conductance_per_fOhm_m2": 1.36, "percent_of_channels_reflected": 49.7, "program's_estimate_of_the_k_sum's_error_in_the_conductance_percent": 0.8}}, "clean_boundary's_specific_resistance_fOhm_m2": {"r²SCAN": 0.655, "PBEsol": 0.622, "LAK": 0.697}, "added_resistance_fOhm_m2": {"r²SCAN": 0.034, "PBEsol": 0.04, "LAK": 0.027}, "added_as_percent_of_the_clean": {"r²SCAN": 5, "PBEsol": 6, "LAK": 4}, "agreement": "All 3 methods with a value have it raise the resistance, by 4% to 6%.", "in_r²SCAN": {"guest's_neighbours_within_1.25_times_its_shortest_bonds_A": {"Ru": [2.59, 2.59, 2.65, 2.65, 2.66, 2.66, 2.66, 2.66], "Al": [3.02, 3.02, 3.02, 3.02, 3.09, 3.09]}, "widening_over_the_clean_boundary_A": 0.04, "grains'_slide_from_the_start_A": 0.0, "largest_change_in_a_distance_under_3.5_A_from_the_start_A": 0.01, "guest's_Bader_charge_e": 1.37}, "notes_on_the_results": {"doubts": ["In r²SCAN and PBEsol and LAK this cell or the clean one lacks the second, refined self-consistent run, so their difference is less sure."]}}, {"guests_per_nm2": 2.29, "guests'_spacing_along_their_rows_and_between_those_A": [6.7, 6.5], "doubts": ["Some of these results are doubtful; see the notes after them."], "results": {"r²SCAN": {"specific_resistance_fOhm_m2": 0.734, "conductance_per_fOhm_m2": 0.6826, "perfect_crystal's_ballistic_conductance_per_fOhm_m2": 1.37, "percent_of_channels_reflected": 50.1, "program's_estimate_of_the_k_sum's_error_in_the_conductance_percent": 0.7}, "PBEsol": {"specific_resistance_fOhm_m2": 0.708, "conductance_per_fOhm_m2": 0.6945, "perfect_crystal's_ballistic_conductance_per_fOhm_m2": 1.37, "percent_of_channels_reflected": 49.2, "program's_estimate_of_the_k_sum's_error_in_the_conductance_percent": 0.7}, "LAK": {"specific_resistance_fOhm_m2": 0.762, "conductance_per_fOhm_m2": 0.6692, "perfect_crystal's_ballistic_conductance_per_fOhm_m2": 1.36, "percent_of_channels_reflected": 51.0, "program's_estimate_of_the_k_sum's_error_in_the_conductance_percent": 0.6}}, "clean_boundary's_specific_resistance_fOhm_m2": {"r²SCAN": 0.655, "PBEsol": 0.622, "LAK": 0.697}, "added_resistance_fOhm_m2": {"r²SCAN": 0.079, "PBEsol": 0.086, "LAK": 0.065}, "added_as_percent_of_the_clean": {"r²SCAN": 12, "PBEsol": 14, "LAK": 9}, "agreement": "All 3 methods with a value have it raise the resistance, by 9% to 14%.", "in_r²SCAN": {"guest's_neighbours_within_1.25_times_its_shortest_bonds_A": {"Ru": [2.59, 2.59, 2.65, 2.65, 2.67, 2.67, 2.67, 2.67], "Al": [3.01, 3.01, 3.01, 3.01, 3.1, 3.1]}, "widening_over_the_clean_boundary_A": 0.07, "grains'_slide_from_the_start_A": 0.0, "largest_change_in_a_distance_under_3.5_A_from_the_start_A": 0.1, "guest's_Bader_charge_e": 1.37}, "notes_on_the_results": {"doubts": ["In r²SCAN and PBEsol and LAK this cell or the clean one lacks the second, refined self-consistent run, so their difference is less sure."]}}, {"guests_per_nm2": 4.59, "guests'_spacing_along_their_rows_and_between_those_A": [4.2, 5.2], "doubts": ["Some of these results are doubtful; see the notes after them."], "results": {"r²SCAN": {"specific_resistance_fOhm_m2": 0.901, "conductance_per_fOhm_m2": 0.6127, "perfect_crystal's_ballistic_conductance_per_fOhm_m2": 1.37, "percent_of_channels_reflected": 55.2, "program's_estimate_of_the_k_sum's_error_in_the_conductance_percent": 0.6}, "PBEsol": {"specific_resistance_fOhm_m2": 0.876, "conductance_per_fOhm_m2": 0.6221, "perfect_crystal's_ballistic_conductance_per_fOhm_m2": 1.37, "percent_of_channels_reflected": 54.5, "program's_estimate_of_the_k_sum's_error_in_the_conductance_percent": 0.6}, "LAK": {"specific_resistance_fOhm_m2": 0.922, "conductance_per_fOhm_m2": 0.6041, "perfect_crystal's_ballistic_conductance_per_fOhm_m2": 1.36, "percent_of_channels_reflected": 55.7, "program's_estimate_of_the_k_sum's_error_in_the_conductance_percent": 0.6}}, "clean_boundary's_specific_resistance_fOhm_m2": {"r²SCAN": 0.655, "PBEsol": 0.622, "LAK": 0.697}, "added_resistance_fOhm_m2": {"r²SCAN": 0.245, "PBEsol": 0.253, "LAK": 0.225}, "added_as_percent_of_the_clean": {"r²SCAN": 37, "PBEsol": 41, "LAK": 32}, "agreement": "All 3 methods with a value have it raise the resistance, by 32% to 41%.", "in_r²SCAN": {"guest's_neighbours_within_1.25_times_its_shortest_bonds_A": {"Ru": [2.58, 2.59, 2.66, 2.66, 2.67, 2.67, 2.67, 2.67], "Al": [3.02, 3.02, 3.02, 3.02, 3.14, 3.14]}, "widening_over_the_clean_boundary_A": 0.14, "grains'_slide_from_the_start_A": 0.01, "largest_change_in_a_distance_under_3.5_A_from_the_start_A": 0.08, "guest's_Bader_charge_e": 1.36}, "notes_on_the_results": {"doubts": ["In r²SCAN and PBEsol and LAK this cell or the clean one lacks the second, refined self-consistent run, so their difference is less sure."]}}], "the_boundary": {"about": "In r²SCAN, for the clean boundary in the periodic bicrystal. A bond joins unlike atoms within 3.23 Å. An atom is disturbed if its neighbours lie, as a root mean square, over a tenth of the shortest bond from their places in either grain.", "lattice_constants_A": [2.983, 2.983, 2.983], "energy_J_m2": 0.633, "excess_volume_A3_per_A2": 0.14, "repeat's_area_A2": 21.8, "the_boundary's_plane_is": "a mirror", "disturbed_atoms_per_nm2": 27.5, "net_bonds_missing_per_nm2": 9.2, "shortest_distances_A": {"bicrystal": {"Al–Al": 2.72, "Al–Ru": 2.53, "Ru–Ru": 2.51}, "bulk": {"Al–Al": 2.98, "Al–Ru": 2.58, "Ru–Ru": 2.98}}}, "structure_at_4.59_guests_per_nm2": {"guest's_place_among_the_atoms_between_counted_from_0": 14, "repeat_in_the_plane_A": [[4.2186, 0.0, 0.0], [0.0, 5.1668, 0.0]], "lower_crystal": {"fills_the_heights_below_A": 4.331, "vectors_A": [[4.2186, 0.0, 0.0], [0.0, 5.1668, 0.0], [-2.1093, 1.7223, 1.2178]], "atoms_A": [["Ru", 3.164, 3.446, 3.722], ["Al", 3.164, 4.307, 6.158]]}, "atoms_between_A": [["Al", 1.055, 2.579, 4.937], ["Ru", 1.055, -0.001, 4.939], ["Al", 3.164, 4.305, 6.163], ["Ru", 3.164, 1.721, 6.155], ["Ru", 1.055, 3.433, 7.372], ["Al", 1.055, 0.85, 7.381], ["Al", 3.164, 2.569, 8.591], ["Ru", 3.164, -0.018, 8.599], ["Ru", 1.055, 1.721, 9.814], ["Al", 1.055, 4.302, 9.81], ["Al", 3.164, 0.875, 11.018], ["Ru", 3.164, 3.45, 11.06], ["Al", 1.055, 2.607, 12.213], ["Ru", 1.055, 0.053, 12.27], ["Ta", 3.164, 4.258, 13.597], ["Ru", 3.164, 1.681, 13.597], ["Ru", 1.055, 0.054, 14.925], ["Al", 1.055, 2.607, 14.982], ["Ru", 3.164, 3.451, 16.135], ["Al", 3.164, 0.875, 16.177], ["Al", 1.055, 4.303, 17.385], ["Ru", 1.055, 1.722, 17.381], ["Ru", 3.164, -0.017, 18.596], ["Al", 3.164, 2.569, 18.603], ["Al", 1.055, 0.851, 19.814], ["Ru", 1.055, 3.434, 19.823], ["Al", 3.164, 4.306, 21.032], ["Ru", 3.164, 1.722, 21.04], ["Al", 1.055, 2.58, 22.257], ["Ru", 1.055, 0.0, 22.256]], "upper_crystal": {"fills_the_heights_above_A": 22.864, "vectors_A": [[-4.2186, 0.0, 0.0], [0.0, -5.1668, 0.0], [2.1093, -1.7223, 1.2178]], "atoms_A": [["Ru", 3.164, 5.169, 18.602], ["Al", 3.164, 4.308, 21.037]]}}, "run_times": ["r²SCAN relaxation between two leads, in our DFT code (54 atoms): 11 s on one H200.", "r²SCAN relaxation of a bicrystal and its third vector, in our DFT code, 2 runs (88 to 176 atoms): 166 to 190 s each on 32 vCPUs (Intel Xeon).", "r²SCAN relaxation of a bicrystal and its third vector, in our DFT code, 2 runs (88 to 176 atoms): 8 to 10 s each on one H200.", "r²SCAN relaxation between two leads, in our DFT code, 3 runs (54 to 216 atoms): 46 to 143 s each on 32 vCPUs (AMD EPYC).", "r²SCAN transmission in our DFT code (312 atoms): 203 s on one H100.", "PBEsol transmission in our DFT code (312 atoms): 250 s on one H100.", "LAK transmission in our DFT code (312 atoms): 326 s on one H100.", "r²SCAN transmission in our DFT code, 3 runs (78 to 156 atoms): 172 to 1,661 s each on 32 vCPUs (AMD EPYC, Intel Xeon).", "PBEsol transmission in our DFT code, 3 runs (78 to 156 atoms): 388 to 3,006 s each on 32 vCPUs (Intel Xeon).", "LAK transmission in our DFT code, 3 runs (78 to 156 atoms): 343 to 4,621 s each on 32 vCPUs (Intel Xeon).", "r²SCAN relaxation of a bicrystal and its third vector, in our DFT code, 2 runs (44 atoms): 29 to 41 s each on 16 vCPUs (AMD EPYC)."]}